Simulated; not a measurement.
{"formula": "Ta3N5", "space_group": "Cmcm", "property": "the optical frequencies, with the atoms that move in each", "method": {"name": "lattice dynamics at Γ, starting from the crystal as relaxed in revPBE+D3", "program": "our DFT code", "run_in": "revPBE+D3", "as_run": ["Our DFT code calculated the vibrations at Γ by perturbation theory in revPBE+D3, for the relaxed crystal."], "in_general": "The harmonic frequencies at the zone centre of the primitive cell are calculated in the ground state's own method and magnetic order, for a metal or an insulator. They leave out the longitudinal shift, anharmonicity and the rest of the zone, so they can't show that a crystal is stable. Against 15 or more crystals' measurements, r²SCAN's and HSE06's highest frequency was typically 2 or 3% off, more if soft. Our DFT code gives the force constants, or VASP the forces on displaced atoms, from which our own scripts take them. The scripts impose the crystal's symmetry and the acoustic sum rule, and find the modes."}, "notes": ["Our DFT code calculated the vibrations at Γ by perturbation theory in revPBE+D3, for the relaxed crystal."], "structure": {"cell": {"a": 3.884, "b": 10.232, "c": 10.257}, "sites": [["Ta", "4c", 0, 0.1984, 0.25], ["Ta", "8f", 0, 0.1334, 0.5596], ["N", "4c", 0, 0.7635, 0.25], ["N", "8f", 0, 0.0469, 0.1202], ["N", "8f", 0, 0.3098, 0.0732]], "relaxed_in": "revPBE+D3", "starting_structure": "a measured one from the Crystallography Open Database"}, "values": {"lowest_optical_vibration_at_Γ_in_cm⁻¹": 84, "highest_vibration_at_Γ_without_the_longitudinal_shift_in_cm⁻¹": 893}, "notes_on_the_results": {"notes": ["Optical vibrations at Γ in cm⁻¹, each with the element that has the largest share of its kinetic energy: 84 (92% Ta), 86 (95% Ta), 90 (93% Ta), 97 (99% Ta), 105 (97% Ta), 118 (99% Ta), 118 (98% Ta), 124 (97% Ta), 138 (99% Ta), 155 (94% Ta), 164 (100% N), 168 (91% Ta), 184 (97% Ta), 199 (95% Ta), 231 (98% Ta), 232 (96% N), 262 (95% N), 268 (97% Ta), 269 (87% N), 285 (94% N), 316 (91% N), 325 (94% N), 390 (95% N), 395 (96% N), 465 (96% N), 477 (94% N), 492 (98% N), 505 (98% N), 510 (97% N), 513 (100% N), 541 (97% N), 545 (97% N), 550 (97% N), 579 (99% N), 597 (98% N), 598 (99% N), 605 (100% N), 680 (97% N), 693 (99% N), 703 (99% N), 741 (99% N), 777 (99% N), 849 (98% N), 860 (99% N), 893 (100% N). In a polar crystal these are the transverse frequencies.", "Each element's frequency in cm⁻¹, if one of its atoms moved in every primitive cell, all in step, with the other atoms held, as a root mean square over sites and directions: Ta 172 and N 555. That leaves out the forces between an atom and its own copies, the nearest 3.9 Å away, so an atom that moved alone could be far faster. The root mean square of all the frequencies at Γ, with the three acoustic ones as zero, is 452 cm⁻¹."]}, "run_times": {"this_calculation": ["Our DFT code, revPBE+D3 DFPT Γ-point phonons with their ground state (16 atoms, 80 k-points): 2.2 min on 16 vCPUs (Intel Xeon)."]}}